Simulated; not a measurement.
{"formula": "LaZrP2", "space_group": "R-3m", "property": "optical response and colour of a metal", "method": {"name": "r²SCAN", "program": "dft", "known_error": "In our tests on 21 metals, its reflectance near 633 nm missed the measured one by 4 percentage points in the median, but by 19 to 28 in copper, TiN and AuAl₂, and in an earlier test by 38 in VN."}, "notes": ["The spectrum is that of independent particles, without local fields or spin–orbit coupling. The free electrons' damping isn't calculated, but taken as 0.1 eV. The transitions between bands are smeared by 0.1 eV, and their lifetimes, which would smooth peaks and dips, are left out.", "A reflectance is a flat surface's at normal incidence, and the colour is that of its mirror reflection in daylight. They and ε are means over polarisations. The film is free-standing and has that mean ε, and the sunlight is AM1.5G. The sphere is far smaller than the wavelength, and a value for a range is a mean over photon energy.", "r²SCAN misplaces the f levels of La, so the transitions from or to them are unreliable.", "The lowest plasmon is taken as the first energy at which ε₁ rises through zero with an ε₂ under 2, or under 5 if that zero is sharp. The strongest peak of energy loss can lie far higher. Over 8 eV ε₁ often grazes zero, so the plasmon can be many eV wide, and another zero could have counted. Its energy hasn't been tested against measurement."], "structure": {"cell": {"a": 3.953, "c": 19.936}, "sites": [["La", "3a", 0, 0, 0], ["Zr", "3b", 0, 0, 0.5], ["P", "6c", 0, 0, 0.2395]], "relaxed_in": "r²SCAN", "starting_structure": "a calculated one from the Alexandria database"}, "values": {"unscreened_plasma_energy_of_free_electrons_eV": 4.53, "least_unscreened_plasma_energy_over_polarisations_eV": 4.34, "polarisation_of_plasmon_and_onset": "none, as they are those of the mean ε", "lowest_plasmon_eV": 16.19, "interband_onset_eV": null, "reflectance_percent": {"450 nm": 37, "550 nm": 38, "633 nm": 33, "650 nm": 32}, "permittivity_at_633_nm": {"ε1": 8.7, "ε2": 7.6}, "interband_ε2": {"0.5 eV": 13, "0.75 eV": 8.5, "1 eV": 7.2, "1.25 eV": 5.8, "1.5 eV": 5.1, "2 eV": 7.8, "3 eV": 9.8, "5 eV": 9.9}, "colour_CIELAB": {"L*": 67, "a*": -5, "b*": -1, "C*": 5}, "sunlight_absorbed_by_an_opaque_piece_percent": 57, "daylight_through_a_10_nm_film_percent": 38, "width_of_hyperbolic_range_eV": 0.0, "absorption_of_a_small_sphere_in_water_um2_per_um3": {"400 to 700 nm": 12, "700 to 1350 nm": 13}, "mean_interband_ε2_from_800_to_2500_nm": 7.1}, "ground_state": {"method": "r²SCAN", "program": "dft", "energy_above_hull_meV_per_atom": 32, "magnetic_order": "none"}, "notes_on_the_results": {"notes": ["The free electrons' plasma energy is 4.53 eV (4.6 across c and 4.3 along c). The mean ε₁ first rises through zero at 1.35 eV, but with an ε₂ of 6.3 that is too damped to count as a plasmon. The lowest zero that is sharp, or has little loss, is the plasmon at 16.19 eV.", "Up to 8 eV, the mean ε₂ of the transitions between bands has a local peak of 12 at 2.4 eV. It is already over 1 at 0.3 eV, the lowest energy that is looked at, so no onset is given. A clear window, in which it stays under 1 just above the plasmon, is looked for only where the plasmon lies under 5 eV.", "At 633 nm, depending on the polarisation, it reflects 34% across c and 31% along c, a contrast of 3 points.", "Between 0.5 and 5 eV, a small sphere of it in water absorbs with its most prominent peak at 1.27 eV, where its cross-section for each volume is 19 μm² per μm³ and ε is −1.7 + 6.4i. By 5 eV that cross-section has risen further, to 46. The sphere's plasmon needs ε₁ near −3.5 and a small ε₂.", "From 5.17 eV to 6.24 eV, ε₁ is negative for one polarisation and positive for another. But to count as hyperbolic it has to be larger in size than ε₂ in both, and no such range is 0.05 eV wide. Within that stretch it comes nearest at 5.92 eV, where ε is −1.4 + 7.8i across c and 1.7 + 9.0i along c."]}, "run_times": {"this_property": ["r²SCAN single point with independent-particle optics (4 atoms, 864 k-points, 60 bands, k·p interpolation between the k-points): 34 s on 4 vCPUs (AMD EPYC)."]}}